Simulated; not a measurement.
{"formula": "TlU3O9", "space_group": "Cmmm", "property": "magnetic ground state among collinear orders", "method": {"name": "r²SCAN+U (U = 1 eV on uranium)", "program": "dft", "known_error": "On oxides and halides of Ce and uranium we have tested it on only two measured magnets, which are too few to give its error."}, "notes": ["The moments are spins alone, and a site's is that within a sphere whose radius is about 0.4 of its atom's shortest bond.", "A label such as U1 counts that element's sites, in the structure's order.", "The values with spin–orbit coupling rest on a further run, with no atom moved and the spins started along c. All the others leave it out. A small change in an actinide's spin doesn't show that the coupling matters little.", "The moments on uranium are the spins alone, without the orbital moment, which opposes the spin and is usually as large or larger. The real moments on uranium, and their order, may be quite different, or they may vanish.", "In our tests on UO₂, CeO₂ and CeF₃, the gap in r²SCAN+U was about 1 to 3 eV too narrow (against the measured gaps in Chen and Kaltsoyannis, J. Phys. Chem. C 126, 11426, 2022; Lukens et al., Chemical Science, 2023; and Itoh et al., Journal of Luminescence, 2009).", "With spin–orbit coupling a gap in r²SCAN+U is usually too narrow, so it needn't be nearer the real one than the gap without.", "With a U, an order of the f orbitals can distort a crystal far more than it really does."], "caution": "Some of these results are doubtful; see the notes after them.", "values": {"magnetic_order": "antiferromagnetic", "kind_of_order_is_decided_in_this_method": true, "net_moment_μB_per_formula_unit": 0.0, "site_moments_μB": {"U1": [0.9, -0.9]}, "with_spin_orbit": {"sizes_of_spin_moments_μB": {"U": {"from": 0.01, "to": 0.83}}}, "without_it_on_the_same_k_points": {"sizes_of_spin_moments_μB": {"U": {"from": 0.01, "to": 0.9}}}, "list_of_orders": [{"order": "the ground state's order (spins opposed in all of the U1–U1 pairs at 4.17 Å and none at 8.02 Å)", "energy_meV_per_magnetic_atom": -8.1}, {"order": "spins opposed in all of the U1–U1 pairs at 4.17 Å and half at 8.02 Å", "energy_meV_per_magnetic_atom": -8.0}, {"order": "spins opposed in all of the U1–U1 pairs at 4.17 Å and all at 8.02 Å", "energy_meV_per_magnetic_atom": -7.9}, {"order": "parallel spins", "energy_meV_per_magnetic_atom": 0}]}, "structure": {"cell": {"a": 8.106, "b": 13.835, "c": 4.167}, "sites": [["Tl", "2a", 0, 0, 0], ["U", "2c", 0.5, 0, 0.5], ["U", "4f", 0.25, 0.25, 0.5], ["O", "2b", 0.5, 0, 0], ["O", "4e", 0.25, 0.25, 0], ["O", "4j", 0, 0.2102, 0.5], ["O", "8q", 0.1981, 0.3937, 0.5]], "relaxed_in": "r²SCAN+U (U = 1 eV on uranium)", "starting_structure": "a calculated one from the Alexandria database"}, "ground_state": {"method": "r²SCAN+U", "program": "dft", "energy_above_hull_meV_per_atom": 36}, "notes_on_the_results": {"notes": ["By their coarse meshes of k-points, the list's energies can be several meV off.", "The crystal's relaxation began in space group P6/mmm with 13 atoms in the primitive cell, and didn't keep that symmetry.", "Spins are opposed in all of the U1–U1 pairs at 4.17 Å. The spins form alternating (001) layers, 4.2 Å apart. The pairs that O bridges at over 140° are U–O–U at 4.17 Å (180°), all opposed.", "This is the lowest state found from seven collinear starts. The list's distances and energies, per magnetic atom, are from rougher runs with fewer k-points, on the structure relaxed from parallel spins. With the full k-points, and relaxed only where that promised a gain, this state lies 8.1 meV per magnetic atom below parallel spins. Relaxing this order promised next to no gain, so its structure is the one to which the parallel start relaxed. The list leaves out further states, from +0.1 up. The atoms that count as magnetic here are 1/3 of the U.", "The electrons with a U may settle in several states, and this is the lowest that a search found in this cell. The orbitals with a U have less symmetry than the starting structure, and the atoms were free to follow. A run that starts from free atoms' orbitals, with high parallel spins, ends instead in a metal with moments of 0.3 μB. That lies 7 meV per atom above the lowest state that a search of the orbitals finds, with both on a starting guess that a learned potential had relaxed and DFT hadn't."]}}